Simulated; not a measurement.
{"series": "Responses to fields and strains: Fluorite oxides with 1 Ca on cation sites and 1 W on cation sites, in a cell of 32 formula units, stress-free", "what_changes": "the host", "about": "These values are gathered from the members' own records, and the series may have further members that aren't given here. A pair of members is compared in the methods that have both. The methods disagree on it if two put it in opposite orders, each by more than any stated margin, and it's otherwise too close to tell if one is within that margin. Signs are counted likewise. A percentage is null where the mean size is within the margin. Agreement between methods doesn't show that they're right.", "quantities": [{"quantity": "the polar phase's mean static permittivity", "methods_and_checks": ["DFT, for one domain at 0 K, from structures that the learned potential PET-MAD proposed. Each functional has its own relaxations. Against measurements, the static permittivity of stress-free cells in r²SCAN+rVV10 had errors of −31 to +145% (8 values) in HfO2 and its alloys and −11 to +27% (6 values) in ZrO2 and its alloys."], "members": [{"member": "Hf0.5Zr0.5O2", "r²SCAN+rVV10": 23.6, "r²SCAN": 24.6, "PBEsol": 25.0, "LDA": 23.3, "HSE06": 23.8}, {"member": "HfO2", "r²SCAN+rVV10": 21.7, "r²SCAN": 22.6, "PBEsol": 23.1, "LDA": 21.7, "HSE06": 21.8}, {"member": "ZrO2", "r²SCAN+rVV10": 25.8, "r²SCAN": 27.0, "PBEsol": 27.1, "LDA": 25.1, "HSE06": 26.0}], "agreement": {"margin": 0.3, "all methods": {"on_each_member's_sign": {"agree": 3, "disagree": 0}, "on_each_pair's_order": {"agree": 3, "disagree": 0}}, "r²SCAN against r²SCAN+rVV10": {"on_each_member's_sign": {"agree": 3, "disagree": 0}, "on_each_pair's_order": {"agree": 3, "disagree": 0}, "mean_difference": 1.03, "mean_absolute_difference_as_percent_of_the_mean_size": 4.4, "mean_absolute_difference_in_changes_between_members_as_percent_of_their_mean_size": 7.3}, "PBEsol against r²SCAN+rVV10": {"on_each_member's_sign": {"agree": 3, "disagree": 0}, "on_each_pair's_order": {"agree": 3, "disagree": 0}, "mean_difference": 1.37, "mean_absolute_difference_as_percent_of_the_mean_size": 5.8, "mean_absolute_difference_in_changes_between_members_as_percent_of_their_mean_size": 2.4}, "LDA against r²SCAN+rVV10": {"on_each_member's_sign": {"agree": 3, "disagree": 0}, "on_each_pair's_order": {"agree": 3, "disagree": 0}, "mean_difference": -0.333, "mean_absolute_difference_as_percent_of_the_mean_size": 1.4, "mean_absolute_difference_in_changes_between_members_as_percent_of_their_mean_size": 17.1}, "HSE06 against r²SCAN+rVV10": {"on_each_member's_sign": {"agree": 3, "disagree": 0}, "on_each_pair's_order": {"agree": 3, "disagree": 0}, "mean_difference": 0.167, "mean_absolute_difference_as_percent_of_the_mean_size": 0.7, "mean_absolute_difference_in_changes_between_members_as_percent_of_their_mean_size": 2.4}}}, {"quantity": "the polar phase's e33, in C/m²", "methods_and_checks": ["DFT, for one domain at 0 K, from structures that the learned potential PET-MAD proposed. Each functional has its own relaxations. Signs are for an axis along the polarisation, as counted from the fluorite structure. This quantity wasn't checked against measurements in HfO2 or ZrO2."], "members": [{"member": "Hf0.5Zr0.5O2", "r²SCAN+rVV10": -1.6, "r²SCAN": -1.54, "PBEsol": -1.49, "LDA": -1.63, "HSE06": -1.52}, {"member": "HfO2", "r²SCAN+rVV10": -1.43, "r²SCAN": -1.37, "PBEsol": -1.36, "LDA": -1.46, "HSE06": -1.41}, {"member": "ZrO2", "r²SCAN+rVV10": -1.76, "r²SCAN": -1.7, "PBEsol": -1.61, "LDA": -1.8, "HSE06": -1.66}], "agreement": {"margin": 0.015, "all methods": {"on_each_member's_sign": {"agree": 3, "disagree": 0}, "on_each_pair's_order": {"agree": 3, "disagree": 0}}, "r²SCAN against r²SCAN+rVV10": {"on_each_member's_sign": {"agree": 3, "disagree": 0}, "on_each_pair's_order": {"agree": 3, "disagree": 0}, "mean_difference": 0.06, "mean_absolute_difference_as_percent_of_the_mean_size": 3.8, "mean_absolute_difference_in_changes_between_members_as_percent_of_their_mean_size": 0.0}, "PBEsol against r²SCAN+rVV10": {"on_each_member's_sign": {"agree": 3, "disagree": 0}, "on_each_pair's_order": {"agree": 3, "disagree": 0}, "mean_difference": 0.11, "mean_absolute_difference_as_percent_of_the_mean_size": 6.9, "mean_absolute_difference_in_changes_between_members_as_percent_of_their_mean_size": 24.2}, "LDA against r²SCAN+rVV10": {"on_each_member's_sign": {"agree": 3, "disagree": 0}, "on_each_pair's_order": {"agree": 3, "disagree": 0}, "mean_difference": -0.0333, "mean_absolute_difference_as_percent_of_the_mean_size": 2.1, "mean_absolute_difference_in_changes_between_members_as_percent_of_their_mean_size": 3.0}, "HSE06 against r²SCAN+rVV10": {"on_each_member's_sign": {"agree": 3, "disagree": 0}, "on_each_pair's_order": {"agree": 3, "disagree": 0}, "mean_difference": 0.0667, "mean_absolute_difference_as_percent_of_the_mean_size": 4.2, "mean_absolute_difference_in_changes_between_members_as_percent_of_their_mean_size": 24.2}}}, {"quantity": "the polar phase's d33 with its plane clamped, in pm/V", "methods_and_checks": ["DFT, for one domain at 0 K, from structures that the learned potential PET-MAD proposed. Each functional has its own relaxations. Signs are for an axis along the polarisation, as counted from the fluorite structure. This quantity wasn't checked against measurements in HfO2 or ZrO2."], "members": [{"member": "Hf0.5Zr0.5O2", "r²SCAN+rVV10": -4.29, "r²SCAN": -4.12, "PBEsol": -4.14, "LDA": -4.39, "HSE06": -3.98}, {"member": "HfO2", "r²SCAN+rVV10": -3.68, "r²SCAN": -3.5, "PBEsol": -3.64, "LDA": -3.78, "HSE06": -3.58}, {"member": "ZrO2", "r²SCAN+rVV10": -4.89, "r²SCAN": -4.69, "PBEsol": -4.62, "LDA": -5.0, "HSE06": -4.42}], "agreement": {"margin": 0.05, "all methods": {"on_each_member's_sign": {"agree": 3, "disagree": 0}, "on_each_pair's_order": {"agree": 3, "disagree": 0}}, "r²SCAN against r²SCAN+rVV10": {"on_each_member's_sign": {"agree": 3, "disagree": 0}, "on_each_pair's_order": {"agree": 3, "disagree": 0}, "mean_difference": 0.183, "mean_absolute_difference_as_percent_of_the_mean_size": 4.3, "mean_absolute_difference_in_changes_between_members_as_percent_of_their_mean_size": 2.5}, "PBEsol against r²SCAN+rVV10": {"on_each_member's_sign": {"agree": 3, "disagree": 0}, "on_each_pair's_order": {"agree": 3, "disagree": 0}, "mean_difference": 0.153, "mean_absolute_difference_as_percent_of_the_mean_size": 3.6, "mean_absolute_difference_in_changes_between_members_as_percent_of_their_mean_size": 19.0}, "LDA against r²SCAN+rVV10": {"on_each_member's_sign": {"agree": 3, "disagree": 0}, "on_each_pair's_order": {"agree": 3, "disagree": 0}, "mean_difference": -0.103, "mean_absolute_difference_as_percent_of_the_mean_size": 2.4, "mean_absolute_difference_in_changes_between_members_as_percent_of_their_mean_size": 0.8}, "HSE06 against r²SCAN+rVV10": {"on_each_member's_sign": {"agree": 3, "disagree": 0}, "on_each_pair's_order": {"agree": 3, "disagree": 0}, "mean_difference": 0.293, "mean_absolute_difference_as_percent_of_the_mean_size": 6.8, "mean_absolute_difference_in_changes_between_members_as_percent_of_their_mean_size": 30.6}}}, {"quantity": "the tetragonal phase's mean static permittivity", "methods_and_checks": ["DFT, for one domain at 0 K, from structures that the learned potential PET-MAD proposed. Each functional has its own relaxations. Against measurements, the static permittivity of stress-free cells in r²SCAN+rVV10 had errors of −31 to +145% (8 values) in HfO2 and its alloys and −11 to +27% (6 values) in ZrO2 and its alloys."], "members": [{"member": "Hf0.5Zr0.5O2", "note": "Its own record lists a doubt. The tetragonal phase's ions don't respond linearly to fields of ±1 MV/cm in r²SCAN+rVV10, so its linear values may hold only for much smaller ones.", "r²SCAN+rVV10": 52.7, "PBEsol": 53.5, "LDA": 46.4}, {"member": "HfO2", "note": "In every method the tetragonal cell has distorted with the cell's own period, and only 63 to 70% of the Hf and Zr that could have eight bonds keep them. That can halve its permittivity. The tetragonal phase's ions don't respond linearly to fields of ±1 MV/cm in r²SCAN+rVV10, so its linear values may hold only for much smaller ones.", "r²SCAN+rVV10": 55.8, "PBEsol": 65.0, "LDA": 43.6}, {"member": "ZrO2", "r²SCAN+rVV10": 46.3, "r²SCAN": 56.7, "PBEsol": 47.4, "LDA": 39.5, "HSE06": 58.8}], "agreement": {"margin": 0.5, "all methods": {"on_each_member's_sign": {"agree": 3, "disagree": 0}, "on_each_pair's_order": {"agree": 2, "disagree": 1}}, "PBEsol against r²SCAN+rVV10": {"on_each_member's_sign": {"agree": 3, "disagree": 0}, "on_each_pair's_order": {"agree": 3, "disagree": 0}, "mean_difference": 3.7, "mean_absolute_difference_as_percent_of_the_mean_size": 7.2, "mean_absolute_difference_in_changes_between_members_as_percent_of_their_mean_size": 88.4}, "LDA against r²SCAN+rVV10": {"on_each_member's_sign": {"agree": 3, "disagree": 0}, "on_each_pair's_order": {"agree": 2, "disagree": 1}, "mean_difference": -8.43, "mean_absolute_difference_as_percent_of_the_mean_size": 16.3, "mean_absolute_difference_in_changes_between_members_as_percent_of_their_mean_size": 62.1}}}, {"quantity": "the monoclinic phase's mean static permittivity", "methods_and_checks": ["DFT, for one domain at 0 K, from structures that the learned potential PET-MAD proposed. Each functional has its own relaxations. Against measurements, the static permittivity of stress-free cells in r²SCAN+rVV10 had errors of −31 to +145% (8 values) in HfO2 and its alloys and −11 to +27% (6 values) in ZrO2 and its alloys."], "members": [{"member": "Hf0.5Zr0.5O2", "r²SCAN+rVV10": 19.1, "r²SCAN": 19.5, "PBEsol": 20.0, "LDA": 19.0, "HSE06": 18.7}, {"member": "HfO2", "r²SCAN+rVV10": 17.9, "r²SCAN": 18.3, "PBEsol": 18.9, "LDA": 18.0, "HSE06": 17.6}, {"member": "ZrO2", "r²SCAN+rVV10": 20.3, "r²SCAN": 20.7, "PBEsol": 21.2, "LDA": 20.0, "HSE06": 19.9}], "agreement": {"margin": 0.2, "all methods": {"on_each_member's_sign": {"agree": 3, "disagree": 0}, "on_each_pair's_order": {"agree": 3, "disagree": 0}}, "r²SCAN against r²SCAN+rVV10": {"on_each_member's_sign": {"agree": 3, "disagree": 0}, "on_each_pair's_order": {"agree": 3, "disagree": 0}, "mean_difference": 0.4, "mean_absolute_difference_as_percent_of_the_mean_size": 2.1, "mean_absolute_difference_in_changes_between_members_as_percent_of_their_mean_size": 0.0}, "PBEsol against r²SCAN+rVV10": {"on_each_member's_sign": {"agree": 3, "disagree": 0}, "on_each_pair's_order": {"agree": 3, "disagree": 0}, "mean_difference": 0.933, "mean_absolute_difference_as_percent_of_the_mean_size": 4.9, "mean_absolute_difference_in_changes_between_members_as_percent_of_their_mean_size": 4.2}, "LDA against r²SCAN+rVV10": {"on_each_member's_sign": {"agree": 3, "disagree": 0}, "on_each_pair's_order": {"agree": 3, "disagree": 0}, "mean_difference": -0.1, "mean_absolute_difference_as_percent_of_the_mean_size": 0.9, "mean_absolute_difference_in_changes_between_members_as_percent_of_their_mean_size": 16.7}, "HSE06 against r²SCAN+rVV10": {"on_each_member's_sign": {"agree": 3, "disagree": 0}, "on_each_pair's_order": {"agree": 3, "disagree": 0}, "mean_difference": -0.367, "mean_absolute_difference_as_percent_of_the_mean_size": 1.9, "mean_absolute_difference_in_changes_between_members_as_percent_of_their_mean_size": 4.2}}}]}